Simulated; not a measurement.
{"formula": "Mg3Rh2Cu3", "space_group": "Pmmm", "property": "relaxed structure and formation energy", "method": {"name": "r²SCAN", "program": "dft", "known_error": "On alloys and other crystals with few anions or none in our tests, it missed measured formation enthalpies by 0.05 eV per atom and volumes by 1.5% on average. Its competing phases and elements may have used any of our builds. Put on one zero, their energies agreed within 0.13 meV per atom in nine of ten, but about one magnetic run in fifty ended in another state."}, "notes": ["The hull is built from a list of measured and predicted phases of these elements, in the same method. Most of those were relaxed by a learned potential and then loosely by DFT, which in a few left the potential's cell as it was.", "In our tests the cohesive energies of 22 transition metals missed by 0.4 eV per atom on average, and a compound carries its elements' errors in proportion.", "The states at the Fermi level are averaged over about 0.1 eV.", "A label such as Mg1 counts that element's sites, in the structure's order.", "The formation energy is relative to hcp Mg, fcc Rh and fcc Cu.", "Our list of phases has no other structure of this formula, so none was compared."], "structure": {"cell": {"a": 4.109, "b": 4.214, "c": 6.466}, "sites": [["Mg", "1a", 0, 0, 0], ["Mg", "1c", 0, 0, 0.5], ["Mg", "1f", 0.5, 0.5, 0], ["Rh", "2s", 0.5, 0, 0.2552], ["Cu", "1h", 0.5, 0.5, 0.5], ["Cu", "2r", 0, 0.5, 0.2682]], "relaxed_in": "r²SCAN", "before_relaxation": {"source": "a calculated one from the Alexandria database", "space_group": "Pmmm", "cell": {"a": 4.031, "b": 4.115, "c": 6.983}, "sites": [["Mg", "1a", 0, 0, 0], ["Mg", "1c", 0, 0, 0.5], ["Mg", "1f", 0.5, 0.5, 0], ["Rh", "2s", 0.5, 0, 0.2527], ["Cu", "1h", 0.5, 0.5, 0.5], ["Cu", "2r", 0, 0.5, 0.2625]]}}, "values": {"formation_energy_eV_per_atom": -0.242, "energy_above_hull_meV_per_atom": 59, "cohesive_energy_eV_per_atom": 3.7, "band_gap_eV": 0.0, "states_at_fermi_level_per_eV_per_atom": 0.26, "unenhanced_sommerfeld_coefficient_mJ_per_K2_per_mol_of_atoms": 0.62, "density_g_per_cm3": 6.96, "volume_Å3_per_atom": 14.0, "magnetic_order": "none", "dimensions_of_bonding": 3, "is_polar": false, "nearest_neighbours_Å": {"Cu–Cu": 2.54, "Mg–Cu": 2.59, "Mg–Rh": 2.59}, "neighbours": {"Mg1": "4 Rh at 2.63 Å, 4 Cu at 2.73 Å and 4 Mg at 2.94 Å", "Mg2": "8 Cu (4 at 2.59 and 4 at 2.94 Å) and 4 Rh at 2.59 Å", "Mg3": "4 Rh at 2.68 Å, 4 Cu at 2.69 Å and 4 Mg at 2.94 Å", "Rh": "6 Mg (2 at 2.59, 2 at 2.63 and 2 at 2.68 Å) and 6 Cu (2 at 2.64 and 4 at 2.94 Å)", "Cu1": "4 Cu at 2.54 Å, 4 Rh at 2.64 Å and 4 Mg at 2.94 Å", "Cu2": "2 Cu at 2.54 Å, 6 Mg (2 at 2.59, 2 at 2.69 and 2 at 2.73 Å) and 4 Rh at 2.94 Å"}, "shortest_distances_of_other_pairs_Å": {"Rh–Rh": 3.17}, "lowest_mixture_of_other_formulas": [{"formula": "Mg3Rh2Cu", "space_group": "Cmmm", "share_of_atoms": 0.75, "formation_energy_eV_per_atom": -0.401, "structure_is_from": "Alexandria"}, {"formula": "Cu", "share_of_atoms": 0.25}], "energy_above_that_mixture_meV_per_atom": 59}, "notes_on_the_results": {"notes": ["DFT reaches this structure both by itself and after a learned potential has taken the relaxation's first steps. No distortion of lower symmetry was looked for, except any that an order of spins or orbitals brings, so the crystal may be unstable against one.", "No lower state came from starting with parallel or opposed spins."]}, "run_times": {"relaxation_and_ground_state": ["The learned potential PET-MAD, first guess at the structure, which DFT may not use (8 atoms): 14 s on 4 vCPUs (AMD EPYC).", "r²SCAN single point, 9 runs (8 atoms): from 10 s (90 k-points, spin-polarised) to 28 s (810 k-points) on 4 vCPUs (AMD EPYC), summing to 2.6 min.", "r²SCAN single point, 4 runs (16 atoms, spin-polarised, light settings): from 10 s (147 k-points) to 13 s (144 k-points) on 16 vCPUs (AMD EPYC), summing to 48 s.", "r²SCAN relaxation, 3 runs (8 atoms): from 11 s (336 k-points, 7 steps) to 14 s (810 k-points, 5 steps) on 16 vCPUs (AMD EPYC), summing to 37 s.", "r²SCAN relaxation (8 atoms, 120 k-points, 5 steps): 15 s on 4 vCPUs (AMD EPYC).", "r²SCAN single point with band energies (8 atoms, 392 k-points, bands at 342 k-points): 9 s on 16 vCPUs (AMD EPYC).", "Together these used 37 vCPU-minutes."]}}